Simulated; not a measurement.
{"property": "binding of a point defect to a dislocation", "host": "Ge", "host_structure": "diamond-cubic", "dislocation": "Lomer edge dislocation", "burgers_vector": "1/2⟨110⟩, 4.02 Å long", "line": "⟨110⟩", "glide_plane": "{001}", "form": "5/7 ring (rings as seen along the line)", "defect": "interstitial Co", "series": ["Interstitials at the Lomer edge dislocation in Ge, by defect", "Interstitial Co at the dislocations of Ge, by dislocation", "Interstitial Co at the Lomer edge dislocation in diamond-cubic elements, by host"], "definition": "The defect's energy in the perfect crystal less that at its best place found at the core, each over the same cell without it, so that a positive value means attraction. The defect is defined by the atoms added and removed, and may take any shape. The main value has the Fermi level 12% of the way up each method's own gap, which is about as near to the middle as the clean cores stay neutral in HSE06, and on each side the charge that HSE06 makes stable there, among those found. The cores' own bands keep their filling.", "cell": "A periodic cell of 560 atoms, 16.1 Å long along the line, has two straight dislocations of opposite sign. Each lies 20 Å from the nearest other, and the cell was strained to cancel its mean stress, except along the line. One dislocation takes the defect.", "method": "Plane-wave PAW DFT in our DFT code, at 0 K, with no vibrations or spin–orbit coupling. Every run has a cutoff of 330 eV (the middle of its fade, and below the program's default for many elements), with our DFT code's larger frozen core for Ge, and Gaussian smearing of 0.01 eV. r²SCAN relaxed the structures, at its own lattice. The values in HSE06 and a dielectric-dependent r²SCAN hybrid (5.6% exact exchange, which is 1/ε∞ in r²SCAN) are single points on those. Each supercell's energy follows our DFT code's search for lower electronic states, magnetic ones included. The reference is a perfect supercell of 576 atoms with the same length along the line. Forces are under 0.02 eV/Å, at the k-point (¼, ¼, ¼). Charged cells have Kumagai and Oba's correction, with r²SCAN's static permittivity (a mean of 17.7), and the two cells are aligned by the potential at the atoms farthest from the cores. A charge counts only where our own test finds its carriers bound to the defect, and not spread through the cell or along a core. A carrier that only a hybrid's own relaxation would trap is missed.", "search": "At the core the learned potential PET-OMat made 96 relaxations, from unlike hollows and other places and from random leaps. At each charge of the main search another learned potential relaxed 76 starts. In 24 more in all, the interstitial had changed places with a near atom. DFT relaxed 14 structures: the lowest of those, and at other charges its own lowest, and some for their likeness to the crystal's best. The perfect crystal was searched likewise, with 12 in DFT.", "known_errors": "This kind of calculation missed its small check against measurements. In Si, r²SCAN binds neutral O 44% and neutral B 90% more strongly than measured, and neutral Au 53% more weakly, though measurements average over sites. A weaker check of sites, mostly against images of nitride alloys, passed with 9 of 10: in eight cases in GaN, AlN and diamond (four from one experiment) r²SCAN puts the solute on the observed side of the core, as its size alone would, and in GaN it picks the dislocation that gathers more Al, but not the one that gathers more Mg. Binding energies in other hosts, and the charge levels, are unchecked. In 15 repeats, a cell with 1.8 times the atoms changed r²SCAN's binding by 0.025 eV (3%) on average, and by up to 0.08 eV (20%) for a charged dopant in GaAs. In 5, a longer line changed it by 0.016 eV (1%) on average. In 29 random cases, two searches from different seeds, one twice as wide and neither with exchanges of atoms, gave main values within 0.05 eV in 25. For a vacancy and an interstitial in SiC they differed by 0.6 and 0.7 eV (19 and 66%). In 6 cases the energy at some charge differed by over 0.1 eV, so the other charges and the levels are less sure. On 67 bindings in 14 semiconductors, r²SCAN in VASP differed by 0.024 eV (2%) on average, and at most by 0.18 eV (43%), for Cu in InP. That leaves out five in which VASP ended in another spin state, and those in which it gave no value. In 58 tests of r²SCAN, PBEsol and RPBE on small cells, these settings gave forces within 0.5% of those at 600 eV with the default cores.", "doubts": ["Some of these results are doubtful; see the notes after them."], "charge": {"at_the_core": 1, "in_the_perfect_crystal": 1}, "binding_energy_eV": {"r²SCAN": 0.14, "dielectric-dependent r²SCAN hybrid": 0.13}, "by_charge": {"+3": {"r²SCAN at the core": "not calculated", "r²SCAN in the perfect crystal": "leaves holes in a band"}, "+1": {"r²SCAN at the core": "8 Ge at 2.45–3.02 Å, 2.0 μB, and metastable, as freeing carriers to a band gains 0.34 eV", "r²SCAN in the perfect crystal": "10 Ge at 2.52–2.86 Å, 2.0 μB"}, "0": {"r²SCAN at the core": "5 Ge at 2.37–2.55 Å, 1.0 μB", "r²SCAN in the perfect crystal": "6 Ge at 2.42–2.43 Å, 1.0 μB", "binding_eV": {"r²SCAN": 0.88, "HSE06": 0.86}}, "−1": {"r²SCAN at the core": "not calculated", "r²SCAN in the perfect crystal": "6 Ge at 2.37–2.42 Å, 0.0 μB, and metastable, as freeing carriers to a band gains 0.47 eV"}}, "charge_levels": {"about": "Transitions between the charges that count, in eV above the perfect crystal's valence edge, so with no shallow, hydrogen-like ones. HSE06 has only the charges that r²SCAN makes stable in or near its gap, at the core or in the crystal. The core's are given only within the window in which the clean core stays neutral, as judged by the clean array's bands and by opening a bond to trap two carriers.", "HSE06": {"crystal's_gap": 0.77, "in_the_perfect_crystal": "none found", "window": [0.05, 0.14], "at_the_core": "none found"}}, "by_place": {"about": "r²SCAN's binding at each unlike place that it relaxed, with the charge +1 there and in the perfect crystal. It leaves out 4 where the defect didn't hold that charge or the other dislocation changed, which may be lower. ", "columns": ["x from the core's middle (Å)", "y", "the clean site's volume (% over the crystal's)", "nearest atoms", "binding (eV)"], "rows": [[-4.6, -1.7, 4.6, "8 Ge at 2.45–3.02 Å"], [-5.7, 4.0, -1.5, "10 Ge at 2.48–2.98 Å", 0.08], [-2.1, -4.5, 10.6, "10 Ge at 2.55–3.07 Å", 0.08], [0.0, 7.1, -7.7, "10 Ge at 2.48–2.85 Å", 0.02]]}, "structures_in_r²SCAN": {"about": "Of the main states. Atoms are given in Å from the guest, with z along the line, and at the core y normal to {001}. The crystal's nearest neighbours are 2.46 Å apart. An interstitial's clean site is the six nearest atoms of the clean cell. A Löwdin charge depends on its basis, and suits only a comparison of the two places.", "clean_core": {"period_ang": 4.02, "in_8.03_ang_of_line": {"rings_of_3_4_5_or_7_atoms": {"5": 4, "7": 4}, "atoms_without_their_four_usual_neighbours": {}}, "shortest_and_longest_bonds_ang": {"Ge–Ge": [2.37, 2.69]}, "least_and_greatest_bond_angle_deg": [97, 129]}, "at_the_core": {"ang_from_the_core's_middle": 4.9, "side": "away from the extra half-plane (stretched)", "clean_site's_Voronoi_volume_percent_over_the_crystal's": 4.6, "electron's_potential_energy_at_the_clean_site_over_the_far_atoms'_eV": -0.08, "nearest_atoms": "8 Ge at 2.45–3.02 Å", "host_atoms_that_moved_over_0.3_bonds": 0, "Lowdin_charge_e": 0.8, "moment_added_to_the_cell_muB": 2.0, "guest's_Hirshfeld_moment_muB": 1.78, "charge_correction_eV": 0.04, "atoms": ["Co 0.00 0.00 0.00", "Ge 1.98 1.44 0.00", "Ge 0.36 -1.51 2.02", "Ge 0.36 -1.51 -2.02", "Ge -2.32 1.38 0.00", "Ge -1.92 -0.07 1.99", "Ge -1.92 -0.07 -1.99", "Ge -0.37 2.83 0.00", "Ge 0.46 -2.98 0.00", "Ge 2.34 0.02 2.03", "Ge 2.34 0.02 -2.04"]}, "in_the_perfect_crystal": {"nearest_atoms": "10 Ge at 2.52–2.86 Å", "host_atoms_that_moved_over_0.3_bonds": 0, "Lowdin_charge_e": 0.8, "moment_added_to_the_cell_muB": 2.0, "guest's_Hirshfeld_moment_muB": 1.75, "charge_correction_eV": 0.04, "atoms": ["Co 0.00 0.00 0.00", "Ge 1.19 -0.84 -2.06", "Ge 0.00 2.52 0.00", "Ge 1.19 -0.84 2.06", "Ge -2.38 -0.84 0.00", "Ge 1.17 1.65 -2.02", "Ge 2.33 -1.65 0.00", "Ge -1.17 -1.65 -2.02", "Ge 1.17 1.65 2.03", "Ge -2.34 1.65 0.00", "Ge -1.17 -1.65 2.02"]}}, "notes_on_the_results": {"doubts": ["In r²SCAN the clean cell would itself take up charge at that Fermi level, so the neutral line isn't the true reference there.", "Our DFT code warned of gap_may_close in HSE06 and the dielectric-dependent r²SCAN hybrid.", "So whatever happens over about 5 Å from a core may owe more to the cell than to a lone dislocation."]}, "run_times": ["r²SCAN relaxation of the host alone in the dipole's cell, with a search for lower electronic states, in our DFT code (560 atoms): 370 s on 32 vCPUs (AMD EPYC).", "a search of a defect's sites and shapes, with the learned potential PET-OMat, 2 runs (560 to 576 atoms): 202 to 378 s each on 16 vCPUs (AMD EPYC, Intel Xeon).", "r²SCAN relaxation of the defect in the dipole's cell, with a search for lower electronic states, in our DFT code, 11 runs (561 atoms): 941 to 2,012 s each on 32 vCPUs (AMD EPYC).", "relaxations with a learned potential, and not DFT, 11 runs (561 to 577 atoms): 5 to 23 s each on one shared H100.", "HSE06 single point of the defect in the dipole's cell, with a search for lower electronic states, in our DFT code (561 atoms): 109 s on one H200.", "HSE06 single point of the host alone in the dipole's cell, with a search for lower electronic states, in our DFT code (560 atoms): 45 s on one H200.", "r²SCAN relaxation of carriers that the clean core traps, in the dipole's cell, with a search for lower electronic states, in our DFT code, 2 runs (560 atoms): 383 to 656 s each on 32 vCPUs (AMD EPYC).", "dielectric-dependent r²SCAN hybrid single point of the defect in the dipole's cell, with a search for lower electronic states, in our DFT code (561 atoms): 96 s on one H200.", "dielectric-dependent r²SCAN hybrid single point of the host alone in the dipole's cell, with a search for lower electronic states, in our DFT code (560 atoms): 55 s on one H200.", "r²SCAN relaxation of the host alone in the perfect supercell, with a search for lower electronic states, in our DFT code (576 atoms): 359 s on 32 vCPUs (AMD EPYC).", "r²SCAN relaxation of the defect in the perfect supercell, with a search for lower electronic states, in our DFT code, 12 runs (577 atoms): 857 to 2,758 s each on 32 vCPUs (AMD EPYC).", "HSE06 single point of the defect in the perfect supercell, with a search for lower electronic states, in our DFT code, 2 runs (577 atoms): 77 to 142 s each on one H200.", "HSE06 single point of the host alone in the perfect supercell, with a search for lower electronic states, in our DFT code (576 atoms): 46 s on one H200.", "dielectric-dependent r²SCAN hybrid single point of the defect in the perfect supercell, with a search for lower electronic states, in our DFT code (577 atoms): 93 s on one H200.", "dielectric-dependent r²SCAN hybrid single point of the host alone in the perfect supercell, with a search for lower electronic states, in our DFT code (576 atoms): 62 s on one H200.", "r²SCAN relaxation of the defect in the dipole's cell, with a search for lower electronic states, in our DFT code, 3 runs (561 atoms): 53 to 64 s each on one H100.", "HSE06 single point of the defect in the dipole's cell, with a search for lower electronic states, in our DFT code (561 atoms): 155 s on one H100.", "dielectric-dependent r²SCAN hybrid single point of the defect in the dipole's cell, with a search for lower electronic states, in our DFT code (561 atoms): 99 s on one H100."]}